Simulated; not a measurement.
{"formula": "Cs2Ni3Se4", "space_group": "Fmmm", "property": "Seebeck coefficient against doping and temperature", "of": {"carriers": "holes"}, "method": {"name": "Boltzmann equation at a constant relaxation time, on HSE06's bands with spin–orbit coupling, as our own script fitted them to its levels and r²SCAN's", "program": "The DFT code and BoltzTraP2 26.3.1", "known_error": "In our tests on 16 doped crystals with gaps under 1 eV in r²SCAN, it missed 66 measured coefficients by 20 μV/K in the median, and nine in ten by under 70."}, "notes": ["BoltzTraP2 interpolated the bands from 427 k-points that symmetry leaves distinct, and misses further points near the edges by about 1 meV.", "Each mass is that of one parabolic band with as many holes and the same conductivity or Seebeck coefficient.", "While one sign of carrier conducts, the coefficient depends on how the relaxation time changes with energy, and not on its length. The second set of values has scattering in proportion to the density of states, which in doped crystals missed measurements by more, nearly always falling short, and sometimes had the wrong sign.", "The highest power factor is sought among the dopings of 10¹⁷ to 10²¹ per cm³ that give the coefficient the carriers' own sign, and leave the Fermi level within 0.5 eV of the gap.", "Doping only moves the Fermi level in the static crystal's bands, which is crude at 10²¹ per cm³. Phonon drag and polarons are left out, and whether the crystal can be so doped or so heated isn't calculated."], "caution": "Some of these results are doubtful; see the notes after them.", "structure": {"cell": {"a": 6.156, "b": 10.51, "c": 14.463}, "sites": [["Cs", "8i", 0, 0, 0.34], ["Ni", "4a", 0, 0, 0], ["Ni", "8e", 0.25, 0.25, 0], ["Se", "16m", 0, 0.1676, 0.1046]], "relaxed_in": "r²SCAN+rVV10", "starting_structure": "a calculated one from the Materials Project"}, "values": {"net_doping_per_cm3": [1e+18, 1e+19, 1e+20, 1e+21], "seebeck_coefficient_microvolt_per_K": {"300 K": [613, 414, 218, 44], "600 K": [672, 474, 276, 88], "900 K": [706, 508, 310, 115]}, "seebeck_coefficient_with_scattering_by_density_of_states_microvolt_per_K": {"300 K": [592, 395, 204, 31], "600 K": [656, 458, 260, 69], "900 K": [688, 489, 291, 94]}, "seebeck_coefficient_by_axis_microvolt_per_K": {"a": {"300 K": [613, 414, 217, 43], "600 K": [672, 473, 275, 87], "900 K": [705, 507, 309, 114]}, "b": {"300 K": [613, 415, 218, 45], "600 K": [674, 475, 277, 88], "900 K": [707, 508, 310, 115]}, "c": {"300 K": [547, 350, 159, 40], "600 K": [637, 439, 246, 119], "900 K": [729, 531, 340, 205]}}, "conductivity_over_relaxation_time_1e18_per_ohm_m_s": {"300 K": [0.031, 0.31, 3.1, 27], "600 K": [0.029, 0.29, 2.9, 25], "900 K": [0.026, 0.26, 2.6, 23]}, "conductivity_over_relaxation_time_by_axis_1e18_per_ohm_m_s": {"a": {"300 K": [0.046, 0.46, 4.6, 39], "600 K": [0.043, 0.43, 4.2, 37], "900 K": [0.039, 0.39, 3.8, 34]}, "b": {"300 K": [0.047, 0.47, 4.6, 41], "600 K": [0.044, 0.44, 4.3, 38], "900 K": [0.04, 0.4, 3.9, 35]}, "c": {"300 K": [0.00039, 0.0038, 0.031, 0.14], "600 K": [0.00023, 0.0023, 0.021, 0.15], "900 K": [0.0002, 0.002, 0.02, 0.18]}}, "undoped_seebeck_coefficient_microvolt_per_K": {"900 K": 117}, "undoped_seebeck_coefficient_with_scattering_by_density_of_states_microvolt_per_K": {"900 K": 383}, "undoped_seebeck_coefficient_by_axis_microvolt_per_K": {"a": {"900 K": 116}, "b": {"900 K": 354}, "c": {"900 K": -1227}}, "undoped_conductivity_over_relaxation_time_1e18_per_ohm_m_s": {"900 K": 0.0001}, "undoped_conductivity_over_relaxation_time_by_axis_1e18_per_ohm_m_s": {"a": {"900 K": 0.00015}, "b": {"900 K": 0.00013}, "c": {"900 K": 2.3e-05}}, "undoped_carriers_of_each_sign_per_cm3": {"900 K": 2200000000000000.0}, "fermi_level_below_the_valence_band_top_eV": {"300 K": [-0.12, -0.06, 0.0, 0.15], "600 K": [-0.3, -0.18, -0.05, 0.14], "900 K": [-0.48, -0.3, -0.12, 0.12]}, "conductivity_mass_in_electron_masses": {"300 K": [0.91, 0.91, 0.91, 1.1], "600 K": [0.98, 0.98, 0.99, 1.1], "900 K": [1.1, 1.1, 1.1, 1.2]}, "seebeck_mass_in_electron_masses": {"300 K": [2.5, 2.5, 2.4, 1.5], "600 K": [2.0, 2.0, 1.9, 1.5], "900 K": [1.7, 1.7, 1.7, 1.4]}, "highest_power_factor_over_relaxation_time_1e10_W_per_m_K2_s": {"300 K": 16, "600 K": 28, "900 K": 36}, "doping_at_that_power_factor_per_cm3": {"300 K": 2e+20, "600 K": 3e+20, "900 K": 4e+20}, "seebeck_coefficient_at_that_power_factor_microvolt_per_K": {"300 K": 170, "600 K": 175, "900 K": 182}, "gap_of_these_bands_eV": 1.93}, "ground_state": {"method": "r²SCAN+rVV10", "program": "dft", "energy_above_hull_meV_per_atom": 0, "magnetic_order": "none"}, "notes_on_the_results": {"notes": ["The bands are r²SCAN's, corrected by a fit to HSE06's own levels at 50 k-points. Near the edges the fit misses a point that is left out of it by about 11 meV, on average.", "The bands have a gap of 1.93 eV, against a gap of 0.86 eV in r²SCAN with spin–orbit coupling.", "Within 0.3 eV of their top, the valence bands have maxima at a point near k = (0.67, 0, 0) (2 valleys). Here k is in the reciprocal axes of the conventional cell. Valleys with a barrier of under 15 meV between them count as one.", "The undoped values hang on the gap, and the coefficient above all on the assumption that electrons and holes have the same relaxation time. At 900 K they hold only for a perfect crystal, since a real one's defects can outnumber so few carriers. At 900 K the coefficient can be tens of μV/K off, since the sums count no state over 18 kT from the Fermi level. At 300 and 600 K the gap is too wide for the sums to give them.", "The values without an axis are for grains of all orientations side by side. It can conduct under 5% as well along c as it does at best, so the coefficient there is of little use.", "The remaining notes are on the crystal's structure and ground state.", "At its size, the gap in r²SCAN+rVV10 is typically 20 to 40% too narrow, by our tests, and can be under half the real one."]}, "run_times": {"this_property": ["r²SCAN single point, 2 runs (9 atoms): 7 s (45 k-points) and 13 s (192 k-points) on 4 vCPUs (AMD EPYC).", "r²SCAN single point with band energies (9 atoms, 5×5×5 k-mesh, bands at 122 k-points): 11 s on 16 vCPUs (AMD EPYC).", "r²SCAN single point with band energies, 2 runs (9 atoms, 5×5×5 k-mesh): 13 s (bands at 30 k-points) and 18 s (bands at 61 k-points) on 4 vCPUs (AMD EPYC).", "r²SCAN+SOC single point with band energies, 7 runs (9 atoms, 84 k-points): from 13 s (bands at 8 k-points) to 64 s (bands at 107 k-points) on 16 vCPUs (Intel Xeon), summing to 4.7 min.", "Gaussian-process model of a hybrid's correction to the bands, 4 runs: 2 to 4 s each on 4 vCPUs, summing to 10 s.", "HSE06+SOC single point with band energies, 4 runs (9 atoms, 3×3×3 k-mesh, light settings): from 68 s (bands at 9 k-points) to 2.6 min (bands at 12 k-points) on 16 vCPUs, summing to 7.5 min.", "BoltzTraP2, band interpolation and Boltzmann transport (9 atoms, 8 bands, 427 irreducible k-points): 5 s on 4 vCPUs (Intel Xeon).", "BoltzTraP2, band interpolation and search for valleys (9 atoms, 8 bands, 427 irreducible k-points): 2 s on 4 vCPUs (Intel Xeon).", "Together these used 3.4 vCPU-hours."]}}